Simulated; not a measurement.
{"series": "The ions of ZnH₂₋ₙMeₙ, in the gas", "what_changes": "the number of H ligands that Me replaces, n", "about": "These values are gathered from the members' own records, and the series may have further members that aren't given here. A pair of members is compared in the methods that have both. The methods disagree on it if two put it in opposite orders, each by more than any stated margin, and it's otherwise too close to tell if one is within that margin. Signs are counted likewise. A percentage is null where the mean size is within the margin. Agreement between methods doesn't show that they're right.", "quantities": [{"quantity": "the vertical ionisation energy, in eV", "methods_and_checks": ["Single points in PySCF, in a triple-zeta basis with diffuse functions (quadruple zeta for CCSD(T)), on ωB97X-D3(BJ) structures, with a shared spin–orbit shift and, unless the value is vertical, zero-point energy. A member may never have been made. The check that follows covers only the members that are marked as within it. On 58 measured vertical ionisation energies of main-group molecules (all closed-shell, and mostly halides, hydrides and organics), ωB97M-V is off by a mean of 0.14 eV (1.3%), which passes the limit of 3% that was set beforehand, as do its trends."], "members": [{"member": "ZnH2", "ωB97M-V": 10.88, "PBE0-D3(BJ)": 10.65, "r²SCAN-D4": 10.68, "B2GP-PLYP-D3(BJ)": 10.71, "CCSD(T)": 10.8}, {"member": "ZnHMe", "ωB97M-V": 10.06, "PBE0-D3(BJ)": 9.86, "r²SCAN-D4": 9.81, "B2GP-PLYP-D3(BJ)": 9.97, "CCSD(T)": 10.04}, {"member": "ZnMe2", "note": "It's within the check.", "ωB97M-V": 9.5, "PBE0-D3(BJ)": 9.26, "r²SCAN-D4": 9.19, "B2GP-PLYP-D3(BJ)": 9.39, "CCSD(T)": 9.48}], "agreement": {"margin": 0.05, "all methods": {"on_each_member's_sign": {"agree": 3, "disagree": 0}, "on_each_pair's_order": {"agree": 3, "disagree": 0}}, "PBE0-D3(BJ) against ωB97M-V": {"on_each_member's_sign": {"agree": 3, "disagree": 0}, "on_each_pair's_order": {"agree": 3, "disagree": 0}, "mean_difference": -0.223, "mean_absolute_difference_as_percent_of_the_mean_size": 2.2, "mean_absolute_difference_in_changes_between_members_as_percent_of_their_mean_size": 2.9}, "r²SCAN-D4 against ωB97M-V": {"on_each_member's_sign": {"agree": 3, "disagree": 0}, "on_each_pair's_order": {"agree": 3, "disagree": 0}, "mean_difference": -0.253, "mean_absolute_difference_as_percent_of_the_mean_size": 2.5, "mean_absolute_difference_in_changes_between_members_as_percent_of_their_mean_size": 8.0}, "B2GP-PLYP-D3(BJ) against ωB97M-V": {"on_each_member's_sign": {"agree": 3, "disagree": 0}, "on_each_pair's_order": {"agree": 3, "disagree": 0}, "mean_difference": -0.123, "mean_absolute_difference_as_percent_of_the_mean_size": 1.2, "mean_absolute_difference_in_changes_between_members_as_percent_of_their_mean_size": 5.8}, "CCSD(T) against ωB97M-V": {"on_each_member's_sign": {"agree": 3, "disagree": 0}, "on_each_pair's_order": {"agree": 3, "disagree": 0}, "mean_difference": -0.04, "mean_absolute_difference_as_percent_of_the_mean_size": 0.4, "mean_absolute_difference_in_changes_between_members_as_percent_of_their_mean_size": 4.3}}}, {"quantity": "the adiabatic ionisation energy, in eV", "methods_and_checks": ["Single points in PySCF, in a triple-zeta basis with diffuse functions (quadruple zeta for CCSD(T)), on ωB97X-D3(BJ) structures, with a shared spin–orbit shift and, unless the value is vertical, zero-point energy. A member may never have been made. Each ion has the lowest form that any start reached. Other isomers weren't searched for, and may lie lower. The check that follows covers only the members that are marked as within it. On 34 measured adiabatic ionisation energies of main-group molecules (mostly small hydrides, halides and alkyls, and none of Ga, In, Sn or Zn), ωB97M-V is off by a mean of 0.16 eV (1.6%), which passes the limit of 3% that was set beforehand, as do its trends."], "members": [{"member": "ZnH2", "ωB97M-V": 10.63, "PBE0-D3(BJ)": 10.42, "r²SCAN-D4": 10.46, "B2GP-PLYP-D3(BJ)": 10.5, "CCSD(T)": 10.62}, {"member": "ZnHMe", "ωB97M-V": 9.5, "PBE0-D3(BJ)": 9.37, "r²SCAN-D4": 9.35, "B2GP-PLYP-D3(BJ)": 9.44, "CCSD(T)": 9.51}, {"member": "ZnMe2", "ωB97M-V": 9.04, "PBE0-D3(BJ)": 8.81, "r²SCAN-D4": 8.74, "B2GP-PLYP-D3(BJ)": 8.92, "CCSD(T)": 9.0}], "agreement": {"margin": 0.05, "all methods": {"on_each_member's_sign": {"agree": 3, "disagree": 0}, "on_each_pair's_order": {"agree": 3, "disagree": 0}}, "PBE0-D3(BJ) against ωB97M-V": {"on_each_member's_sign": {"agree": 3, "disagree": 0}, "on_each_pair's_order": {"agree": 3, "disagree": 0}, "mean_difference": -0.19, "mean_absolute_difference_as_percent_of_the_mean_size": 2.0, "mean_absolute_difference_in_changes_between_members_as_percent_of_their_mean_size": 6.3}, "r²SCAN-D4 against ωB97M-V": {"on_each_member's_sign": {"agree": 3, "disagree": 0}, "on_each_pair's_order": {"agree": 3, "disagree": 0}, "mean_difference": -0.207, "mean_absolute_difference_as_percent_of_the_mean_size": 2.1, "mean_absolute_difference_in_changes_between_members_as_percent_of_their_mean_size": 9.4}, "B2GP-PLYP-D3(BJ) against ωB97M-V": {"on_each_member's_sign": {"agree": 3, "disagree": 0}, "on_each_pair's_order": {"agree": 3, "disagree": 0}, "mean_difference": -0.103, "mean_absolute_difference_as_percent_of_the_mean_size": 1.1, "mean_absolute_difference_in_changes_between_members_as_percent_of_their_mean_size": 4.4}, "CCSD(T) against ωB97M-V": {"on_each_member's_sign": {"agree": 3, "disagree": 0}, "on_each_pair's_order": {"agree": 3, "disagree": 0}, "mean_difference": -0.0133, "mean_absolute_difference_as_percent_of_the_mean_size": 0.2, "mean_absolute_difference_in_changes_between_members_as_percent_of_their_mean_size": 3.1}}}, {"quantity": "the peak of the total cross section for ionisation by electrons, in Å²", "methods_and_checks": ["The binary-encounter-Bethe (BEB) model, on PySCF's Hartree–Fock orbitals with its threshold moved to DFT's ionisation energy, or on G₀W₀'s levels from ωB97X-D3(BJ). Both have core potentials beyond Ne. On 13 measured peak cross sections of main-group molecules (etchants, CO2 and halides of Si, Ga, Ge and Sn), BEB on Hartree–Fock's levels is off by a mean of 1.54 Å² (20.6%), and it misses the limits that were set beforehand (20% in values, 50% in their differences, and 85% of those with the right sign). On those 13, BEB on G₀W₀'s levels is off by 22.7%, and misses the limits too. On 7 more (alcohols, oxides of nitrogen and C2H2), which are too few to judge, the two are off by 12.5% and 20.6%, or 16.1% and 19.5% with a rough value for SiMe4."], "members": [{"member": "ZnH2", "BEB on Hartree–Fock's levels": 3.86, "BEB on G₀W₀'s levels": 4.09}, {"member": "ZnHMe", "BEB on Hartree–Fock's levels": 6.42, "BEB on G₀W₀'s levels": 6.82}, {"member": "ZnMe2", "BEB on Hartree–Fock's levels": 9.07, "BEB on G₀W₀'s levels": 9.72}], "agreement": {"BEB on G₀W₀'s levels against BEB on Hartree–Fock's levels": {"on_each_member's_sign": {"agree": 3, "disagree": 0}, "on_each_pair's_order": {"agree": 3, "disagree": 0}, "mean_difference": 0.427, "mean_absolute_difference_as_percent_of_the_mean_size": 6.6, "mean_absolute_difference_in_changes_between_members_as_percent_of_their_mean_size": 8.1}}}, {"quantity": "the mean static electronic polarisability, in Å³", "methods_and_checks": ["ωB97M-V without its VV10 term, in PySCF, with all electrons in x2c-TZVPPall and diffuse functions. The polarisability is the electronic part alone, from the dipole in small static fields. The check that follows covers only the members that are marked as within it. On 16 measured polarisabilities (of hydrides, halides, three metallocenes and OsO4), ωB97M-V is off by a mean of 0.31 Å³ (3.6%), which passes the limit of 6% that was set beforehand, as do its trends."], "members": [{"member": "ZnH2", "ωB97M-V": 4.28}, {"member": "ZnHMe", "ωB97M-V": 6.07}, {"member": "ZnMe2", "ωB97M-V": 7.84}]}]}